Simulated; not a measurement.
{"formula": "Sc3PdAuIn3", "space_group": "P-6", "property": "optical response and colour of a metal", "method": {"name": "r²SCAN", "program": "dft", "known_error": "In our tests on 21 metals, its reflectance near 633 nm missed the measured one by 4 percentage points in the median, but by 19 to 28 in copper, TiN and AuAl₂, and in an earlier test by 38 in VN."}, "notes": ["The spectrum is that of independent particles, without local fields or spin–orbit coupling. The free electrons' damping isn't calculated, but taken as 0.1 eV. The transitions between bands are smeared by 0.1 eV, and their lifetimes, which would smooth peaks and dips, are left out.", "A reflectance is a flat surface's at normal incidence, and the colour is that of its mirror reflection in daylight. They and ε are means over polarisations. The film is free-standing and has that mean ε, and the sunlight is AM1.5G. The sphere is far smaller than the wavelength, and a value for a range is a mean over photon energy.", "The lowest plasmon is taken as the first energy at which ε₁ rises through zero with an ε₂ under 2, or under 5 if that zero is sharp. The strongest peak of energy loss can lie far higher. Over 8 eV ε₁ often grazes zero, so the plasmon can be many eV wide, and another zero could have counted. Its energy hasn't been tested against measurement."], "structure": {"cell": {"a": 7.497, "c": 3.399}, "sites": [["Sc", "3j", 0.0781, 0.3253, 0], ["Pd", "1b", 0, 0, 0.5], ["Au", "1d", "1/3", "2/3", 0.5], ["In", "3k", 0.43, 0.3309, 0.5]], "relaxed_in": "r²SCAN", "starting_structure": "a calculated one from the Open Quantum Materials Database"}, "values": {"unscreened_plasma_energy_of_free_electrons_eV": 4.02, "least_unscreened_plasma_energy_over_polarisations_eV": 3.0, "polarisation_of_plasmon_and_onset": "along c", "lowest_plasmon_eV": 12.35, "interband_onset_eV": null, "reflectance_percent": {"450 nm": 47, "550 nm": 54, "633 nm": 57, "650 nm": 58}, "permittivity_at_633_nm": {"ε1": -4.0, "ε2": 18}, "interband_ε2": {"0.5 eV": 51, "0.75 eV": 45, "1 eV": 41, "1.25 eV": 35, "1.5 eV": 27, "2 eV": 17, "3 eV": 13, "5 eV": 8.5}, "plasmonic_quality_−ε1/ε2_at_633_nm": 0.22, "colour_CIELAB": {"L*": 78, "a*": 1, "b*": 6, "C*": 6}, "sunlight_absorbed_by_an_opaque_piece_percent": 39, "daylight_through_a_10_nm_film_percent": 27, "width_of_hyperbolic_range_eV": 0.0, "absorption_of_a_small_sphere_in_water_um2_per_um3": {"400 to 700 nm": 18, "700 to 1350 nm": 4.6}, "mean_interband_ε2_from_800_to_2500_nm": 40}, "ground_state": {"method": "r²SCAN", "program": "dft", "energy_above_hull_meV_per_atom": 9, "magnetic_order": "none"}, "notes_on_the_results": {"notes": ["The free electrons' plasma energy is 4.02 eV (3.0 across c and 5.5 along c). The plasmon is given for light polarised along c, where the crystal conducts best. That polarisation's ε₁ first rises through zero at 2.37 eV, but with an ε₂ of 9.8 that is too damped to count as a plasmon. The lowest zero that is sharp, or has little loss, is the plasmon at 12.35 eV.", "For light polarised along c, the ε₂ of the transitions between bands is already over 1 at 0.3 eV, the lowest energy that is looked at, so no onset is given. A clear window, in which it stays under 1 just above the plasmon, is looked for only where the plasmon lies under 5 eV.", "At 633 nm, depending on the polarisation, it reflects 58% across c and 55% along c, a contrast of 4 points by the unrounded values.", "The absorption of a small sphere of it in water has no strong, clear peak between 0.5 and 5 eV, but rises to 69 μm² per μm³ by 5 eV. The sphere's plasmon needs ε₁ near −3.5 and a small ε₂.", "From 2.37 eV to 3.40 eV, ε₁ is negative for one polarisation and positive for another, and that is the widest of several such stretches. But to count as hyperbolic it has to be larger in size than ε₂ in both, and no such range is 0.05 eV wide. Within that stretch it comes nearest at 2.61 eV, where ε is −3.1 + 14i across c and 2.5 + 11i along c."]}, "run_times": {"this_property": ["r²SCAN single point with independent-particle optics (8 atoms, 468 k-points, 125 bands, k·p interpolation between the k-points): 1.9 min on 4 vCPUs (AMD EPYC)."]}}